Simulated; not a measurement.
{"material": "Os(0001) on CaO(001) (rock salt structure)", "family": "metal films on oxides and halides", "design": {"metal": "Os(0001)", "substrate": "CaO(001)"}, "interface": "Os(0001) on CaO(001) (rock salt structure)", "metal_structure": "hcp", "model": "A clean film on a clean face, at 0 K. It is strained to a common cell with at least six of its atoms to a layer, and never to a smaller one or a multiple of that, even where the two lattices match, so it usually meets the face at many different sites. The work of adhesion is the work to part them, or twice the metal's surface energy if that is less. The contact angle follows from it by the Young–Dupré equation.", "method": "r²SCAN+rVV10 with PAW at 450 eV, in the DFT code. The learned potential PET-MAD searched for the face's reconstruction and the film's placing, and DFT relaxed the lowest that it found, with the ceramic's lower half held and the film's outer layers rigid. There is no dipole correction. Each material's crystal and surface energy, and an insulator's band edges, were calculated once beforehand, and aren't among this design's timed runs.", "check_against_measurements": {"summary": "The work of adhesion was compared with published wetting, mostly read at second hand (Harding 1970, Ogino 1973, Li 1992, Gladkikh 2015, and others). Nearly all is of liquid drops, whose works were divided by 0.78, the median ratio of the liquids' measured tensions to the calculated surface energies. On 46 pairs, changes were 0.73 J/m² off, against 0.84 for predicting none, but changes of substrate alone were no better than predicting none, and Fe, Co and Ni on silica came out about 1 J/m² too low. So the least change is supported only for a change of metal. A single contact angle, fitted to all pairs, does better, at 0.60. Pairs that reacted in the laboratory were left out, though some are allowed here, such as Ti on MgO. The angle was not scored, and the height and the barrier are unchecked. Three pairs that were found later, on Y₂O₃ and BaTiO₃, were missed by 0.4 to 0.6 J/m², and leave those figures nearly as they are. Only 16 of the listed crystals were compared, so the rest are unchecked, as are films of Sb, Bi and compounds.", "properties": {"work of adhesion": {"bar": "missed, with an error in a change of 0.73 J/m² where at most 0.45 was allowed, and 73% of signs right where 80% were needed", "least_change_taken_as_resolved": "0.8 J/m²"}}, "failed": {"a work of adhesion's change between two substrates": "an error in a change of 0.68 J/m², against a bar of 0.45 and 0.60 for predicting no change"}}, "work_of_adhesion_J_per_m2": 1.02, "work_to_part_J_per_m2": 1.02, "work_to_part_before_sides_relax_J_per_m2": 1.37, "work_to_part_by_PET_MAD_J_per_m2": 0.68, "given_back_as_sides_relax_J_per_m2": {"film": 0.24, "ceramic": 0.11}, "contact_angle_degrees": 136, "metal_surface_energy_J_per_m2": 3.64, "ceramic_surface_energy_mean_of_both_faces_J_per_m2": 0.93, "first_layer_above_highest_ceramic_atom_angstrom": 2.47, "first_layer_to_nearest_ceramic_atom": {"Os–Ca": {"least_angstrom": 2.84, "mean_angstrom": 3.09, "film_atoms": 14, "film_atoms_near_the_least": 9, "near_means_within_angstrom": 0.35}, "Os–O": {"least_angstrom": 2.29, "mean_angstrom": 3.05, "film_atoms": 14, "film_atoms_near_the_least": 3, "near_means_within_angstrom": 0.35}}, "in_the_top_angstrom_of_a_cell_of_the_bare_face": "1 Ca and 1 O", "area_angstrom2": 91.4, "film_principal_strains": [0.0107, 0.0004], "angle_as_laid_between_film_shortest_in_plane_bond_and_face_shortest_repeat_degrees": 15.3, "k_mesh": [5, 2, 1], "electron_barrier_with_HSE06_edges_eV": 2.77, "ceramic_HSE06_gap_on_its_mesh_eV": 5.31, "barrier_range_over_the_middle_atoms_eV": 0.73, "barrier_definition": "The bulk's HSE06 conduction edge, lined up on the electrostatic potential at the slab's middle atoms, less the slab's r²SCAN+rVV10 Fermi level. The range is the span of those atoms' line-ups. That span is between single sites of a thin, relaxed slab, and isn't the mean's error. In 173 test designs the innermost atoms alone moved the mean by at most about 0.25 eV.", "bulk_HSE06_and_r2SCAN_edges_seconds_on_16_CPUs": 8, "structure_relaxed_by_PET_MAD": {"cell_angstrom": [[3.38, 3.38, 0.0], [-13.519, 13.519, 0.0], [0.0, 0.0, 27.557]], "elements": ["Ca", "Ca", "Ca", "Ca", "Ca", "Ca", "Ca", "Ca", "O", "O", "O", "O", "O", "O", "O", "O", "Ca", "Ca", "Ca", "Ca", "Ca", "Ca", "Ca", "Ca", "O", "O", "O", "O", "O", "O", "O", "O", "Ca", "Ca", "Ca", "Ca", "Ca", "Ca", "Ca", "Ca", "O", "O", "O", "O", "O", "O", "O", "O", "Ca", "Ca", "Ca", "Ca", "Ca", "Ca", "Ca", "Ca", "O", "O", "O", "O", "O", "O", "O", "O", "Os", "Os", "Os", "Os", "Os", "Os", "Os", "Os", "Os", "Os", "Os", "Os", "Os", "Os", "Os", "Os", "Os", "Os", "Os", "Os", "Os", "Os", "Os", "Os", "Os", "Os", "Os", "Os", "Os", "Os", "Os", "Os", "Os", "Os", "Os", "Os", "Os", "Os", "Os", "Os", "Os", "Os", "Os", "Os", "Os", "Os", "Os", "Os", "Os", "Os", "Os", "Os", "Os", "Os", "Os", "Os"], "positions_angstrom": [[-8.45, 11.829, 5.5], [-8.45, 15.208, 5.5], [-5.07, 8.449, 5.5], [-5.07, 11.829, 5.5], [-1.69, 5.069, 5.5], [-1.69, 8.449, 5.5], [-11.829, 15.208, 5.5], [1.69, 5.069, 5.5], [-10.139, 13.518, 5.522], [-10.139, 16.898, 5.522], [-6.76, 10.139, 5.522], [-6.76, 13.518, 5.522], [-3.38, 6.759, 5.522], [-3.38, 10.139, 5.522], [0.0, 3.379, 5.522], [-0.0, 6.759, 5.522], [-10.139, 10.139, 7.859], [-10.139, 13.519, 7.859], [-6.76, 6.76, 7.859], [-6.76, 10.139, 7.859], [-3.38, 3.38, 7.859], [-3.38, 6.76, 7.859], [0.0, 0.0, 7.859], [-0.0, 3.38, 7.859], [-8.45, 11.829, 7.859], [-11.829, 11.829, 7.859], [-5.07, 8.45, 7.859], [-8.45, 8.45, 7.859], [-1.69, 5.07, 7.859], [-5.07, 5.07, 7.859], [1.69, 1.69, 7.859], [-1.69, 1.69, 7.859], [-8.451, 11.832, 10.286], [-11.833, 11.835, 10.259], [-5.066, 8.448, 10.288], [-8.447, 8.451, 10.217], [-1.685, 5.066, 10.268], [-5.064, 5.066, 10.262], [1.687, 1.694, 10.266], [-1.69, 1.689, 10.258], [-10.131, 13.515, 10.265], [3.39, 3.374, 10.257], [-6.757, 10.142, 10.308], [-6.714, 13.478, 10.308], [-3.384, 6.768, 10.268], [-3.421, 10.184, 10.309], [-0.001, 3.382, 10.274], [-0.008, 6.771, 10.259], [-10.172, 10.177, 12.735], [-10.156, 13.542, 12.68], [-6.722, 6.727, 12.737], [-6.754, 10.145, 12.754], [-3.378, 3.384, 12.676], [-3.356, 6.743, 12.685], [-13.514, 13.519, 12.673], [0.001, 3.378, 12.702], [-8.404, 11.789, 12.576], [-11.839, 11.845, 12.564], [-5.11, 8.496, 12.58], [-8.441, 8.454, 13.185], [-1.705, 5.094, 12.642], [-5.052, 5.059, 12.57], [-11.804, 15.193, 12.63], [-1.691, 1.689, 12.54], [-10.869, 17.66, 15.642], [-8.209, 18.38, 15.551], [-12.75, 19.54, 15.641], [-10.127, 20.284, 15.7], [-14.728, 21.521, 15.584], [-12.029, 22.2, 15.547], [-16.624, 23.396, 15.695], [-13.995, 24.157, 15.676], [-18.571, 25.359, 15.39], [-15.86, 26.033, 15.594], [-20.535, 27.307, 15.696], [-17.896, 28.069, 15.596], [-22.409, 29.202, 15.585], [-19.774, 29.935, 15.676], [-11.252, 19.161, 17.759], [-8.577, 19.873, 17.727], [-13.182, 21.104, 17.675], [-10.539, 21.836, 17.726], [-15.099, 23.009, 17.749], [-12.438, 23.735, 17.692], [-17.067, 24.98, 17.681], [-14.4, 25.686, 17.756], [-18.952, 26.864, 17.681], [-16.309, 27.622, 17.631], [-20.922, 28.833, 17.749], [-18.246, 29.532, 17.756], [-9.308, 17.23, 17.677], [-20.196, 31.493, 17.693], [-10.85, 17.631, 19.901], [-8.194, 18.356, 19.901], [-12.781, 19.563, 19.901], [-10.126, 20.287, 19.901], [-14.712, 21.494, 19.901], [-12.057, 22.218, 19.901], [-16.644, 23.425, 19.901], [-13.988, 24.15, 19.901], [-18.575, 25.357, 19.901], [-15.92, 26.081, 19.901], [-20.506, 27.288, 19.901], [-17.851, 28.012, 19.901], [-22.438, 29.219, 19.901], [-19.782, 29.944, 19.901], [-11.252, 19.16, 22.057], [-8.597, 19.885, 22.057], [-13.184, 21.092, 22.057], [-10.528, 21.816, 22.057], [-15.115, 23.023, 22.057], [-12.459, 23.747, 22.057], [-17.046, 24.954, 22.057], [-14.391, 25.679, 22.057], [-18.977, 26.886, 22.057], [-16.322, 27.61, 22.057], [-20.909, 28.817, 22.057], [-18.253, 29.541, 22.057], [-9.321, 17.229, 22.057], [-20.184, 31.472, 22.057]]}, "structure_relaxed_by_DFT": {"cell_angstrom": [[3.38, 3.38, 0.0], [-13.519, 13.519, 0.0], [0.0, 0.0, 27.557]], "elements": ["Ca", "Ca", "Ca", "Ca", "Ca", "Ca", "Ca", "Ca", "O", "O", "O", "O", "O", "O", "O", "O", "Ca", "Ca", "Ca", "Ca", "Ca", "Ca", "Ca", "Ca", "O", "O", "O", "O", "O", "O", "O", "O", "Ca", "Ca", "Ca", "Ca", "Ca", "Ca", "Ca", "Ca", "O", "O", "O", "O", "O", "O", "O", "O", "Ca", "Ca", "Ca", "Ca", "Ca", "Ca", "Ca", "Ca", "O", "O", "O", "O", "O", "O", "O", "O", "Os", "Os", "Os", "Os", "Os", "Os", "Os", "Os", "Os", "Os", "Os", "Os", "Os", "Os", "Os", "Os", "Os", "Os", "Os", "Os", "Os", "Os", "Os", "Os", "Os", "Os", "Os", "Os", "Os", "Os", "Os", "Os", "Os", "Os", "Os", "Os", "Os", "Os", "Os", "Os", "Os", "Os", "Os", "Os", "Os", "Os", "Os", "Os", "Os", "Os", "Os", "Os", "Os", "Os", "Os", "Os"], "positions_angstrom": [[-8.45, 11.829, 5.5], [-8.45, 15.208, 5.5], [-5.07, 8.449, 5.5], [-5.07, 11.829, 5.5], [-1.69, 5.069, 5.5], [-1.69, 8.449, 5.5], [-11.829, 15.208, 5.5], [1.69, 5.069, 5.5], [-10.139, 13.518, 5.522], [-10.139, 16.898, 5.522], [-6.76, 10.139, 5.522], [-6.76, 13.518, 5.522], [-3.38, 6.759, 5.522], [-3.38, 10.139, 5.522], [0.0, 3.379, 5.522], [0.0, 6.759, 5.522], [-10.139, 10.139, 7.859], [-10.139, 13.519, 7.859], [-6.76, 6.76, 7.859], [-6.76, 10.139, 7.859], [-3.38, 3.38, 7.859], [-3.38, 6.76, 7.859], [0.0, 0.0, 7.859], [0.0, 3.38, 7.859], [-8.45, 11.829, 7.859], [-11.829, 11.829, 7.859], [-5.07, 8.45, 7.859], [-8.45, 8.45, 7.859], [-1.69, 5.07, 7.859], [-5.07, 5.07, 7.859], [1.69, 1.69, 7.859], [-1.69, 1.69, 7.859], [-8.448, 11.828, 10.235], [-11.831, 11.832, 10.252], [-5.072, 8.452, 10.236], [-8.449, 8.45, 10.239], [-1.692, 5.073, 10.27], [-5.068, 5.068, 10.253], [1.692, 1.688, 10.268], [-1.69, 1.69, 10.237], [-10.153, 13.533, 10.268], [3.385, 3.375, 10.273], [-6.758, 10.14, 10.262], [-6.743, 13.503, 10.265], [-3.365, 6.745, 10.269], [-3.396, 10.156, 10.265], [-0.002, 3.382, 10.279], [-0.006, 6.766, 10.276], [-10.149, 10.149, 12.644], [-10.124, 13.505, 12.646], [-6.75, 6.751, 12.644], [-6.757, 10.142, 12.649], [-3.383, 3.386, 12.659], [-3.396, 6.777, 12.648], [-13.514, 13.516, 12.655], [0.0, 3.377, 12.662], [-8.4, 11.778, 12.514], [-11.875, 11.875, 12.595], [-5.122, 8.499, 12.514], [-8.448, 8.449, 12.92], [-1.734, 5.114, 12.842], [-5.024, 5.024, 12.593], [-11.786, 15.166, 12.815], [-1.693, 1.69, 12.493], [-10.913, 17.679, 15.438], [-8.24, 18.39, 15.25], [-12.73, 19.496, 15.436], [-10.133, 20.276, 15.501], [-14.786, 21.557, 15.333], [-12.022, 22.171, 15.242], [-16.637, 23.402, 15.49], [-14.024, 24.17, 15.473], [-18.58, 25.352, 15.206], [-15.856, 25.998, 15.385], [-20.528, 27.293, 15.49], [-17.932, 28.075, 15.386], [-22.374, 29.146, 15.332], [-19.76, 29.906, 15.472], [-11.253, 19.159, 17.53], [-8.587, 19.859, 17.492], [-13.188, 21.106, 17.435], [-10.553, 21.824, 17.49], [-15.11, 23.004, 17.512], [-12.441, 23.725, 17.454], [-17.073, 24.967, 17.473], [-14.398, 25.679, 17.523], [-18.964, 26.858, 17.474], [-16.314, 27.616, 17.427], [-20.926, 28.821, 17.511], [-18.252, 29.533, 17.523], [-9.306, 17.222, 17.437], [-20.204, 31.489, 17.454], [-10.856, 17.624, 19.626], [-8.2, 18.349, 19.626], [-12.787, 19.556, 19.626], [-10.131, 20.28, 19.626], [-14.718, 21.487, 19.626], [-12.063, 22.211, 19.626], [-16.65, 23.418, 19.626], [-13.994, 24.143, 19.626], [-18.581, 25.35, 19.626], [-15.925, 26.074, 19.626], [-20.512, 27.281, 19.626], [-17.857, 28.005, 19.626], [-22.444, 29.212, 19.626], [-19.788, 29.936, 19.626], [-11.258, 19.153, 21.781], [-8.602, 19.878, 21.781], [-13.189, 21.085, 21.781], [-10.534, 21.809, 21.781], [-15.121, 23.016, 21.781], [-12.465, 23.74, 21.781], [-17.052, 24.947, 21.781], [-14.396, 25.672, 21.781], [-18.983, 26.879, 21.781], [-16.328, 27.603, 21.781], [-20.915, 28.81, 21.781], [-18.259, 29.534, 21.781], [-9.327, 17.222, 21.781], [-20.19, 31.466, 21.781]]}, "notes_on_the_results": {"warnings": ["The ceramic's top, from which the height is taken, is at its highest O, and 0.30 Å above the bare face's. Of the atoms in its outer 1 Å, 3 of 8 O have risen by 0.22 to 0.32 Å and 1 of 8 O has sunk by 0.10 Å. The rest have kept their heights within 0.1 Å."]}, "run_times": ["search of a film's placings with PET-MAD (120 atoms): 142 s on 16 vCPUs (AMD EPYC).", "r²SCAN+rVV10 relaxation of a slab, 5 runs (56 to 120 atoms): 45 to 579 s each on 16 vCPUs (AMD EPYC, Intel Xeon).", "r²SCAN+rVV10 levels of a slab (120 atoms): 224 s on 16 vCPUs (Intel Xeon)."]}